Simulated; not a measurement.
{"formula": "Na3YPu2Te6", "space_group": "C2/m", "property": "band gap", "method": {"name": "HSE06, without phonons or spin–orbit coupling", "program": "dft", "known_error": "We have no test on such magnets, and in our tests on four magnetic dioxides of actinides HSE06 missed the measured gap by 0.3 eV on average."}, "notes": ["Whether the gap is direct is judged in the zone of the magnetic cell, which is twice as large as the crystal's primitive cell and folds its bands.", "Spin–orbit coupling, which is left out, splits a partly filled f shell, and may change this gap markedly.", "The remaining notes are on the crystal's structure and ground state.", "A partly filled 5f shell has several states in r²SCAN, and a calculation can end in one that is up to 0.1 eV per atom above the lowest, with another gap and another ranking of the magnetic orders.", "r²SCAN+rVV10 can choose the wrong magnetic order, or give one to a crystal that really has none."], "caution": "The crystal's structure or ground state is in some doubt; see the notes after the results.", "structure": {"cell": {"a": 7.789, "b": 13.385, "c": 7.807, "beta": 109.24}, "sites": [["Na", "2a", 0, 0, 0], ["Na", "4g", 0, 0.3322, 0], ["Y", "2d", 0, 0.5, 0.5], ["Pu", "4h", 0, 0.1667, 0.5], ["Te", "4i", 0.2509, 0, 0.7377], ["Te", "8j", 0.2429, 0.3358, 0.7384]], "relaxed_in": "r²SCAN+rVV10", "starting_structure": "a calculated one from the Alexandria database"}, "values": {"band_gap_eV": 1.74, "gap_type": "indirect", "least_direct_gap_eV": 1.84, "band_gap_with_spin_orbit_eV": null}, "ground_state": {"method": "r²SCAN+rVV10", "program": "dft", "energy_above_hull_meV_per_atom": 0, "band_gap_eV": 0.68, "band_gap_with_spin_orbit_eV": 0.66, "magnetic_order": "antiferromagnetic"}, "notes_on_the_results": {"notes": ["HSE06 with spin–orbit coupling isn't set up here for magnets. The change that the coupling makes in r²SCAN+rVV10 would leave a gap of 1.72 eV, but what it does to this partly filled shell there needn't hold in HSE06.", "The remaining notes are on the crystal's structure and ground state.", "The ground state's moments on plutonium are the spins alone, without the orbital moments that spin–orbit coupling brings. The real moments on plutonium, and their order, may be quite different, or they may vanish.", "The ground state's band edges weren't searched for again with spin–orbit coupling, so its gap with that may be too wide."]}, "run_times": {"this_property": ["HSE06 single point with band energies, 2 runs (24 atoms, 12 k-points, bands at 5 k-points, spin-polarised): 19 to 24 min each on 32 vCPUs (Intel Xeon).", "PBEsol+U single point, 2 runs (24 atoms, 4 k-points, spin-polarised): 54 s to 2.5 min each on 4 vCPUs (Intel Xeon).", "PBEsol+U search for the lowest filling of the orbitals (24 atoms, 4 k-points, spin-polarised, light settings): 9.6 min on 4 vCPUs (Intel Xeon).", "Together these used 24 vCPU-hours."]}}